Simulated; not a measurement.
{"formula": "Mg3Ag6Al2", "space_group": "P-1", "property": "orbital make-up of the electronic states", "method": {"name": "r²SCAN, with Löwdin's projections of the states", "program": "our DFT code", "known_error": "In our tests on 61 crystals, our DFT code and VASP agreed within 0.05 eV on a centre and 1 point on a share nine times in ten, but another choice of orbitals often changes a share by 10 to 60% of itself, and typically moves a centre by 0.1 eV, or by 0.3 for an early metal's d and 0.7 for a metal's p."}, "notes": ["Our DFT code projects the states on free atoms' orbitals, made orthogonal by Löwdin's method, and our own script averages over energy, so counts and shares are approximate.", "A shell's centre is the mean energy of the middle 80% of its filled states, over all its element's atoms, and its marks are the means around their 10% and 90% points. Its count includes its share of the bonds, so a formally empty shell has one too.", "Energies are from the Fermi level, and states are counted down to −12 eV, or −17 for Al 3p. A shell may have gaps between its marks, so its centre is a mean and needn't be a level. Weight in a distant band can pull a mark far out, and the centre too.", "Densities of states are of both spins, and are converged to about 5%, except beside narrow peaks and in dips. Those at the Fermi level are averaged over about 0.1 eV, so beside a steep edge they take in its tail."], "caution": "Some of these results are doubtful; see the notes after them.", "values": {"filled_shells": {"Ag 4d": {"electrons_per_atom": 9.8, "centre_eV": -5.44, "lower_mark_eV": -6.4, "upper_mark_eV": -4.3}, "Al 3p": {"electrons_per_atom": 2.9, "centre_eV": -3.33, "lower_mark_eV": -6.8, "upper_mark_eV": -0.7}}, "states_at_the_fermi_level_per_eV_per_atom": 0.25, "mean_states_per_eV_per_atom_in_ranges_from_the_fermi_level": {"−1.5 to 0 eV": 0.29, "−0.3 to 0 eV": 0.25, "0 to 0.3 eV": 0.24, "0 to 1.5 eV": 0.25}, "shares_at_the_fermi_level_percent": {"Al 3p": 25, "Ag 4d": 8, "the rest": 67}, "states_at_the_fermi_level_per_eV_per_atom_of_its_element": {"Ag 4d": 0.035, "Al 3p": 0.34}}, "structure": {"cell": {"a": 4.928, "b": 5.394, "c": 8.035, "alpha": 89.72, "beta": 91.63, "gamma": 114.04}, "sites": [["Mg", "1a", 0, 0, 0], ["Mg", "2i", 0.0239, 0.1983, 0.6303], ["Ag", "2i", 0.0863, 0.3513, 0.2728], ["Ag", "2i", 0.4496, 0.7347, 0.5485], ["Ag", "2i", 0.4976, 0.8746, 0.1784], ["Al", "2i", 0.3848, 0.6002, 0.8796]], "relaxed_in": "r²SCAN", "starting_structure": "a calculated one from the Alexandria database"}, "ground_state": {"method": "r²SCAN", "program": "our DFT code", "energy_above_hull_meV_per_atom": 67, "magnetic_order": "none"}, "notes_on_the_results": {"notes": ["Within 1.5 eV of the Fermi level the density of states, per eV and atom and averaged over about 0.1 eV, is highest (0.34) at −0.85 eV. Within 1.5 eV of the Fermi level it is lowest (0.23) at +0.20 eV.", "The rest of the states lies in shells that aren't named, such as most elements' outer s, or in no orbital, as between the atoms. At the Fermi level it is so large that the named shells are a poor description. Most metals' empty p shells aren't projected on, so their neighbours' counts and shares take in part of that weight."]}, "run_times": {"this_property": ["Our DFT code, r²SCAN single point with density of states (11 atoms, 280 k-points, 1,560-point k-mesh for the density of states): 95 s on 16 vCPUs (Intel Xeon)."]}}